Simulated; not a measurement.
{"material": "amorphous SiO₂/largely crystalline HfO₂ with an oxide layer of 75% Ba and 25% Lu", "family": "dipole layers between amorphous silica and largely crystalline hafnia", "design": {"dopant": "Ba", "codopant": "Lu", "share": 25}, "added_cations_1e14_per_cm2": {"Ba": 5.44, "Lu": 1.81}, "method": "Learned potentials made this structure. NEP89 quenched the two films, and PET-MAD relaxed them, and then, with every mass set to 25 u, melted the middle of the stack at 5000 K, held it at 3200 K for 4.5 ps, cooled it to 1400 K in 9 ps and then to 100 K, and relaxed it. r²SCAN at 500 eV (PAW, Γ point, dipole correction) then relaxed it for up to 12 steps, towards 0.12 eV/Å. Atoms tagged 0 stayed where the potentials put them, and those tagged 2 moved as one body. The undoped stacks' and crystalline oxides' values were calculated beforehand in the DFT code, with the same PAW files. A threshold shift is the vacuum step of a blank, which is the same stack with a layer of HfO₂, less this stack's.", "check_against_measurements": "This method missed its check: for six elements, differences between mean shifts were 0.32 V off, where 0.25 was allowed and predicting no change gives 0.44. That supports a large change's direction, and not its size. The other quantities are unchecked. No measured shift was compared for Ba. No measured shift was compared for Lu.", "limits": "There is no silicon channel, gate metal or fixed charge, and the layer was put at the interface by hand. The potentials have no explicit long-range electrostatics. PET-MAD's energies favour large dipoles more than r²SCAN's do, so it probably exaggerates differences between layers. The slab's free faces can set its gap. The melt's height is fixed by an assumed volume for each oxide, which the added thickness mostly repeats.", "note": "This is one small glass. Its step scatters from glass to glass by 0.6 to 1.2 V, depending on the layer, so only the mean of many is a prediction. A state's shares are as the DFT code divides it among the atoms, and another division would give other shares.", "zero_of_the_shifts": "The blank only adds HfO₂ to HfO₂, which should shift nothing, yet its vacuum step lies 0.26 ± 0.05 V from that of the stack with no layer, for an unknown cause. So the zero of these shifts is unsure by about that much, and those from the blank were mostly more negative than the measured ones.", "threshold_shift_of_all_cells_V": {"mean": -1.091, "standard_error": 0.083, "cells": 128, "mean_from_the_stack_with_no_layer": -0.827}, "r2SCAN": {"vacuum_step_hafnia_less_silica_eV": -1.353, "slab_gap_eV": 4.031, "highest_filled_state_shares": {"O": 0.92, "Si": 0.04, "Hf": 0.01, "Ba": 0.02, "Lu": 0.0}, "lowest_empty_state_shares": {"O": 0.4, "Si": 0.0, "Hf": 0.6, "Ba": 0.0, "Lu": 0.0}, "threshold_shift_V": -0.016, "largest_force_left_eV_per_angstrom": 0.349, "dopants": {"Ba": {"effective_coordination_number": 6.34, "oxygen_bond_angstrom": 2.729, "share_of_its_oxygens_on_Si": 0.61, "share_of_its_oxygens_on_Hf": 0.45}, "Lu": {"effective_coordination_number": 5.15, "oxygen_bond_angstrom": 2.189, "share_of_its_oxygens_on_Si": 0.44, "share_of_its_oxygens_on_Hf": 0.56}}, "Si_O_Si_bridges": 42, "oxygens_on_one_Si": 12, "O_O_bonds": 0}, "structure_from_the_learned_potentials": {"cell_angstrom": [10.5, 10.5, 30.0], "elements": "O O Si O O O O Si Si O O Si O O O Si O O Si Si Si O O Si O O O Si O O Si Si O O O O O Si Si O O O Si Si O O Si O O Si O O O O O O O O O Si O Si Si O O O O Si Si O O Si Hf O O O Hf Hf O O O Hf O Hf O Hf Hf O O Hf Hf O O O O Hf O O O O Hf Hf O Hf Hf O O O O O O O O O Hf Hf Hf Hf O O O O O Hf O O Hf O O O O Hf O O O Hf Hf O O O Hf O O O Ba O Ba O O O O Ba Lu O Ba Lu O Ba O O Ba", "tags": "10001011101011000110110111110011001110110101000100010101111001010000100011221212111121222222212221121212211211221112122212211111111212221122122111111111111111111", "positions_angstrom": [[2.17, 3.554, 10.7], [0.514, 7.755, 8.255], [7.578, 5.099, 6.294], [5.448, 2.96, 7.648], [0.91, 2.352, 12.616], [6.96, 9.418, 6.077], [1.704, 10.214, 13.482], [9.774, 5.853, 11.58], [2.764, 0.439, 9.791], [1.35, 4.02, 5.709], [0.142, 0.983, 15.097], [0.034, 3.964, 6.694], [1.378, 1.166, 10.183], [4.306, 10.028, 13.583], [3.249, 5.728, 5.94], [6.077, 6.374, 8.548], [7.47, 6.648, 5.72], [9.872, 6.27, 10.014], [0.984, 2.474, 11.033], [3.808, 7.034, 6.704], [8.622, 3.1, 11.062], [8.628, 4.623, 11.627], [5.039, 7.69, 5.875], [8.129, 0.516, 12.394], [0.86, 5.375, 11.948], [7.821, 0.073, 10.851], [10.097, 2.999, 10.412], [5.089, 4.94, 10.978], [6.71, 7.757, 7.981], [0.316, 5.029, 7.885], [7.873, 0.897, 9.451], [2.999, 9.532, 12.624], [4.504, 6.445, 8.078], [2.979, 3.756, 7.781], [8.4, 2.164, 12.402], [3.342, 10.448, 11.251], [9.342, 6.791, 12.755], [4.164, 3.02, 8.605], [8.854, 4.257, 16.704], [6.844, 0.209, 13.315], [4.05, 3.232, 5.457], [1.974, 6.021, 9.63], [5.555, 2.891, 6.042], [0.14, 10.176, 14.076], [9.461, 0.794, 8.888], [3.743, 1.508, 9.013], [9.966, 0.881, 7.358], [6.385, 8.214, 14.228], [0.534, 10.145, 7.046], [2.902, 4.169, 6.19], [2.411, 9.718, 8.785], [5.977, 6.067, 10.15], [6.595, 4.036, 5.53], [5.786, 4.317, 12.261], [0.008, 2.388, 7.082], [7.645, 2.478, 9.905], [5.872, 10.274, 15.748], [3.632, 5.483, 11.574], [2.696, 8.019, 12.467], [0.559, 6.25, 8.896], [9.084, 4.483, 6.128], [5.838, 9.714, 14.228], [1.488, 8.949, 7.699], [4.678, 3.797, 9.909], [8.576, 0.774, 6.548], [6.12, 1.372, 5.866], [6.996, 5.216, 7.829], [7.029, 0.372, 6.803], [2.174, 5.163, 10.975], [2.605, 8.134, 6.814], [6.599, 0.377, 8.427], [6.583, 7.89, 6.356], [1.583, 8.983, 19.232], [3.11, 7.439, 18.84], [6.532, 5.591, 24.535], [1.613, 0.343, 22.729], [1.902, 5.571, 19.255], [2.724, 9.09, 23.011], [2.794, 0.338, 19.029], [9.39, 3.841, 22.53], [4.353, 5.082, 15.879], [1.836, 2.233, 19.304], [8.454, 5.534, 20.755], [9.343, 3.735, 20.3], [4.09, 2.093, 24.499], [9.279, 7.535, 20.37], [0.138, 0.339, 24.116], [4.143, 0.343, 22.535], [9.339, 2.092, 24.49], [2.727, 2.092, 23.02], [7.974, 5.59, 23.007], [9.337, 5.595, 24.486], [6.534, 9.086, 24.535], [8.347, 7.257, 18.691], [1.281, 2.091, 24.543], [5.389, 0.337, 24.12], [4.141, 3.84, 22.536], [3.302, 3.755, 18.833], [8.417, 0.22, 18.31], [6.86, 3.838, 22.728], [4.46, 7.451, 20.424], [5.387, 7.338, 24.113], [2.162, 5.566, 17.276], [5.388, 3.839, 24.121], [7.976, 2.09, 23.013], [5.366, 1.83, 20.074], [3.083, 5.631, 20.855], [1.61, 3.841, 22.73], [5.633, 5.824, 20.355], [3.222, 7.996, 15.763], [9.388, 7.339, 22.524], [6.86, 0.339, 22.726], [8.824, 2.644, 16.359], [9.849, 4.815, 15.553], [4.744, 3.771, 20.3], [0.135, 3.84, 24.119], [3.925, 6.701, 16.909], [2.724, 5.592, 23.013], [1.28, 5.593, 24.537], [9.392, 0.344, 22.528], [1.486, 2.359, 17.306], [4.138, 7.338, 22.529], [6.533, 2.087, 24.539], [4.253, 0.271, 20.478], [8.225, 2.141, 20.856], [0.813, 4.02, 19.98], [8.93, 0.291, 20.228], [5.353, 9.174, 20.086], [6.19, 3.894, 18.921], [0.819, 9.753, 17.62], [10.254, 8.909, 14.955], [0.135, 7.34, 24.111], [8.039, 9.077, 20.911], [1.607, 7.341, 22.719], [4.09, 9.088, 24.486], [7.974, 9.089, 23.005], [2.964, 3.711, 16.418], [10.415, 1.637, 19.5], [6.858, 7.34, 22.718], [1.282, 9.087, 24.535], [6.988, 5.714, 18.646], [9.339, 9.091, 24.481], [4.089, 5.593, 24.491], [4.153, 2.26, 15.877], [1.235, 6.856, 14.313], [1.979, 3.778, 14.732], [7.135, 5.85, 13.84], [9.525, 10.398, 12.899], [0.604, 7.043, 19.576], [2.875, 9.033, 20.931], [2.966, 2.123, 20.96], [3.916, 2.607, 13.203], [10.156, 1.034, 17.252], [5.689, 6.99, 17.858], [7.934, 8.578, 16.486], [0.078, 3.015, 14.444], [7.461, 5.114, 16.638], [6.342, 1.872, 17.297], [10.441, 9.373, 20.281], [9.061, 4.315, 18.372], [2.967, 10.443, 16.071]]}, "structure_after_r2SCAN": {"cell_angstrom": [10.5, 10.5, 30.0], "elements": "O O Si O O O O Si Si O O Si O O O Si O O Si Si Si O O Si O O O Si O O Si Si O O O O O Si Si O O O Si Si O O Si O O Si O O O O O O O O O Si O Si Si O O O O Si Si O O Si Hf O O O Hf Hf O O O Hf O Hf O Hf Hf O O Hf Hf O O O O Hf O O O O Hf Hf O Hf Hf O O O O O O O O O Hf Hf Hf Hf O O O O O Hf O O Hf O O O O Hf O O O Hf Hf O O O Hf O O O Ba O Ba O O O O Ba Lu O Ba Lu O Ba O O Ba", "tags": "10001011101011000110110111110011001110110101000100010101111001010000100011221212111121222222212221121212211211221112122212211111111212221122122111111111111111111", "positions_angstrom": [[2.112, 3.591, 10.45], [0.514, 7.755, 8.255], [7.578, 5.099, 6.294], [5.448, 2.96, 7.648], [1.284, 2.467, 12.606], [6.96, 9.418, 6.077], [2.124, 10.294, 13.274], [9.83, 5.821, 11.608], [2.841, 0.405, 9.778], [1.35, 4.02, 5.709], [0.572, 1.191, 14.821], [0.034, 3.964, 6.694], [1.48, 1.08, 10.297], [4.762, 10.148, 13.377], [3.249, 5.728, 5.94], [6.077, 6.374, 8.548], [7.47, 6.648, 5.72], [9.891, 6.205, 10.027], [1.089, 2.452, 11.032], [3.808, 7.034, 6.704], [8.623, 3.01, 11.164], [8.727, 4.543, 11.701], [5.039, 7.69, 5.875], [8.402, 0.38, 12.34], [0.925, 5.355, 11.96], [7.897, -0.006, 10.828], [10.1, 2.797, 10.565], [5.127, 4.963, 10.93], [6.71, 7.757, 7.981], [0.316, 5.029, 7.885], [7.885, 0.878, 9.458], [3.422, 9.561, 12.501], [4.504, 6.445, 8.078], [2.979, 3.756, 7.781], [8.282, 2.03, 12.441], [3.654, 10.433, 11.105], [9.39, 6.826, 12.719], [4.164, 3.02, 8.605], [9.448, 4.682, 16.412], [7.439, -0.355, 13.416], [4.05, 3.232, 5.457], [1.986, 6.093, 9.63], [5.555, 2.891, 6.042], [0.552, 10.378, 13.826], [9.461, 0.794, 8.888], [3.743, 1.508, 9.013], [9.966, 0.881, 7.358], [6.219, 8.151, 14.725], [0.534, 10.145, 7.046], [2.902, 4.169, 6.19], [2.411, 9.718, 8.785], [5.991, 6.113, 10.145], [6.595, 4.036, 5.53], [5.906, 4.334, 12.155], [0.008, 2.388, 7.082], [7.657, 2.446, 9.951], [6.16, 10.529, 15.661], [3.655, 5.418, 11.524], [3.241, 8.027, 12.39], [0.559, 6.25, 8.896], [9.084, 4.483, 6.128], [6.087, 9.714, 14.293], [1.488, 8.949, 7.699], [4.719, 3.775, 9.907], [8.576, 0.774, 6.548], [6.12, 1.372, 5.866], [6.996, 5.216, 7.829], [7.029, 0.372, 6.803], [2.19, 5.148, 10.918], [2.605, 8.134, 6.814], [6.599, 0.377, 8.427], [6.583, 7.89, 6.356], [2.307, 9.389, 18.79], [3.809, 7.908, 18.354], [7.293, 6.003, 24.073], [2.374, 0.755, 22.267], [2.667, 6.038, 18.688], [3.485, 9.502, 22.549], [3.512, 0.788, 18.525], [10.151, 4.254, 22.068], [5.14, 5.597, 15.427], [2.538, 2.679, 18.769], [9.193, 5.934, 20.33], [10.138, 4.106, 19.916], [4.851, 2.505, 24.037], [10.047, 7.937, 19.933], [0.898, 0.752, 23.654], [4.904, 0.756, 22.073], [10.099, 2.505, 24.028], [3.488, 2.505, 22.558], [8.735, 6.002, 22.545], [10.098, 6.008, 24.024], [7.294, 9.498, 24.073], [9.044, 7.631, 18.31], [2.042, 2.503, 24.081], [6.15, 0.749, 23.658], [4.901, 4.252, 22.074], [3.951, 4.154, 18.291], [9.053, 0.599, 17.97], [7.62, 4.25, 22.266], [5.26, 7.842, 19.836], [6.148, 7.75, 23.651], [2.983, 6.067, 16.739], [6.149, 4.251, 23.659], [8.737, 2.502, 22.551], [6.058, 2.279, 19.68], [3.852, 6.013, 20.311], [2.371, 4.253, 22.268], [6.421, 6.14, 20.122], [3.576, 8.53, 15.528], [10.148, 7.752, 22.062], [7.621, 0.751, 22.264], [9.38, 3.086, 15.987], [10.672, 5.206, 15.505], [5.368, 4.212, 19.855], [0.896, 4.253, 23.656], [4.774, 7.336, 16.33], [3.485, 6.005, 22.551], [2.041, 6.005, 24.075], [10.153, 0.757, 22.066], [2.051, 2.818, 16.757], [4.899, 7.75, 22.067], [7.294, 2.499, 24.077], [4.95, 0.694, 20.012], [8.951, 2.544, 20.431], [1.537, 4.494, 19.418], [9.672, 0.682, 19.86], [6.082, 9.633, 19.646], [6.655, 4.357, 18.342], [1.414, 10.22, 17.279], [10.63, 9.116, 14.695], [0.896, 7.752, 23.648], [8.782, 9.467, 20.468], [2.368, 7.753, 22.256], [4.851, 9.501, 24.024], [8.735, 9.502, 22.543], [3.794, 4.218, 15.972], [11.117, 2.095, 19.107], [7.619, 7.752, 22.256], [2.043, 9.5, 24.073], [7.689, 6.059, 18.441], [10.1, 9.503, 24.019], [4.849, 6.005, 24.029], [4.89, 2.692, 15.477], [1.706, 7.083, 14.248], [2.741, 4.157, 14.326], [7.177, 5.902, 13.739], [9.963, 10.563, 12.6], [1.325, 7.468, 19.06], [3.618, 9.458, 20.458], [3.627, 2.573, 20.473], [4.252, 2.527, 12.827], [10.708, 1.434, 16.931], [6.26, 7.382, 17.846], [8.541, 8.864, 16.207], [0.826, 3.362, 14.457], [8.145, 5.655, 16.295], [6.953, 2.169, 17.003], [11.194, 9.775, 19.896], [9.541, 4.643, 18.075], [3.42, 10.974, 15.746]]}, "run_times": ["melt and quench of 2 cells with the learned potential PET-MAD, 64 runs (161 atoms): 1,954 to 5,116 s each on 4 vCPUs (AMD EPYC, Intel Xeon).", "r²SCAN relaxation, 128 runs (161 atoms): 110 to 1,022 s each on 16 vCPUs (AMD EPYC, Intel Xeon).", "HSE06 single point, 4 runs (161 atoms): 421 to 685 s each on 16 vCPUs (AMD EPYC, Intel Xeon)."]}